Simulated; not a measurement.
{"formula": "SrCrF5", "space_group": "C2/c", "property": "orbital make-up of the electronic states", "method": {"name": "r²SCAN+U (U = 1 eV on Cr), with Löwdin's projections of the states", "program": "our DFT code", "known_error": "In our tests on eleven compounds of Cr to Ni, VASP's U, which acts on other orbitals than our DFT code's, gave the d states 1 to 9 points more of the valence edge, in one made the lowest empty state another band's, and moved the d states' centre up by up to 0.4 eV and the anion's p down by up to 0.6 in the five where those were compared, while another choice of orbitals often changes a share by 10 to 60% of itself."}, "notes": ["Our DFT code projects the states on free atoms' orbitals, made orthogonal by Löwdin's method, and our own script averages over energy, so counts and shares are approximate.", "A shell's centre is the mean energy of the middle 80% of its filled states, over all its element's atoms, and its marks are the means around their 10% and 90% points. Its count includes its share of the bonds, so a formally empty shell has one too.", "What a shell has below the lowest energy that is counted, as in the 2s bands of N, O and F, is left out, so its count can be short.", "Energies are from the valence-band top, and states are counted down to −12 eV. A shell may have gaps between its marks, so its centre is a mean and needn't be a level. Weight in a distant band can pull a mark far out, and the centre too.", "The U lowers the filled states of the shell that it acts on and raises the empty ones, so these figures depend on its size.", "The shares of the highest filled and the lowest empty state are means over any states that are degenerate with them. Those within 0.3 eV can differ, since a flatter band nearby can outweigh that state.", "The rest of the states lies in shells that aren't named, such as most elements' outer s, or in no orbital, as between the atoms. Most metals' empty p shells aren't projected on, so their neighbours' counts and shares take in part of that weight.", "The empty d shell of Sr is projected on for the shares, and not for the counts.", "The d shell of Sr is wide enough to take in part of the neighbours' states, so its weight in the filled states can be too high.", "The remaining notes are on the crystal's structure and ground state.", "In our tests on five chlorides and bromides, the gap in r²SCAN with a U was up to 1.5 eV too narrow. We have tested no fluoride, whose gap may be several eV too narrow.", "r²SCAN+U can choose the wrong magnetic order, or give one to a crystal that really has none."], "caution": "The crystal's structure or ground state is in some doubt; see the notes after the results.", "structure": {"cell": {"a": 9.304, "b": 6.719, "c": 7.722, "beta": 114.6}, "sites": [["Sr", "4e", 0, 0.4531, 0.25], ["Cr", "4a", 0, 0, 0], ["F", "4e", 0, 0.0628, 0.25], ["F", "8f", 0.0124, 0.282, 0.9723], ["F", "8f", 0.2209, 0.0203, 0.613]], "relaxed_in": "r²SCAN+U (U = 1 eV on Cr)", "starting_structure": "a calculated one from the Alexandria database"}, "values": {"filled_shells": {"Cr 3d": {"electrons_per_atom": 3.8, "centre_eV": -2.18, "lower_mark_eV": -5.0, "upper_mark_eV": -0.1}, "F 2p": {"electrons_per_atom": 5.7, "centre_eV": -3.54, "lower_mark_eV": -5.1, "upper_mark_eV": -2.2}}, "shares_within_0.3_eV_of_the_valence_band_top_percent": {"Cr 3d": 65, "F 2p": 31, "Sr 4d": 1, "the rest": 3}, "shares_within_0.3_eV_of_the_conduction_band_bottom_percent": {"Cr 3d": 80, "F 2p": 11, "Sr 4d": 1, "the rest": 9}, "shares_of_the_highest_filled_state_percent": {"Cr 3d": 64, "F 2p": 33, "the rest": 3}, "shares_of_the_lowest_empty_state_percent": {"Cr 3d": 82, "F 2p": 8, "Sr 4d": 1, "the rest": 10}}, "ground_state": {"method": "r²SCAN+U", "program": "our DFT code", "energy_above_hull_meV_per_atom": 25, "magnetic_order": "antiferromagnetic"}, "notes_on_the_results": {"notes": ["The remaining notes are on the crystal's structure and ground state.", "The crystal lies 25 meV per atom above another structure of this formula, one built by analogy with a form of BaCrF₅, in space group P2_12_12_1.", "In rougher runs, whose k-points may differ, another magnetic order has nearly the lowest one's energy, and a gap in r²SCAN+U that is about 0.4 eV narrower."]}, "run_times": {"this_property": ["Our DFT code, r²SCAN+U single point with density of states, 2 runs (14 atoms, 100 k-points, 968-point k-mesh for the density of states, spin-polarised): 80 to 84 s each on 16 vCPUs (AMD EPYC).", "Of these, the runs added for the analysis of the shells (methods run: r²SCAN+U) used 22 vCPU-minutes.", "Of these, the runs added for the analysis of the band edges (methods run: r²SCAN+U) used 21 vCPU-minutes.", "A calculation may also rest on runs that weren't added for it."]}}